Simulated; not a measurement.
{"formula": "Y4RuAu3", "space_group": "P4/mmm", "property": "Mössbauer parameters", "of": {"nucleus": "197Au"}, "method": {"name": "r²SCAN", "program": "dft", "known_error": "Those of linear gold(I) were 11 to 38% too small, and those of square-planar gold(III) up to 1.9 mm/s off, most of all where the measured one is near zero."}, "notes": ["Spin–orbit coupling is left out, which can move the gradients at and beside Au. In our tests it moved some heavy elements' by next to nothing, and Bi's in Bi₂Se₃ by over half.", "The line was fitted to shifts from −1.47 to +2.45 mm/s, so one outside that range may be further off."], "caution": "Some of these results are doubtful; see the notes after them.", "structure": {"cell": {"a": 3.52, "c": 14.285}, "sites": [["Y", "2g", 0, 0, 0.1149], ["Y", "2g", 0, 0, 0.3718], ["Ru", "1c", 0.5, 0.5, 0], ["Au", "1d", 0.5, 0.5, 0.5], ["Au", "2h", 0.5, 0.5, 0.2449]], "relaxed_in": "r²SCAN", "starting_structure": "a calculated one from the Alexandria database"}, "values": {"sites": {"Au1": {"isomer_shift_mm_per_s": null, "quadrupole_splitting_mm_per_s": 0.11}, "Au2": {"isomer_shift_mm_per_s": null, "quadrupole_splitting_mm_per_s": -0.55, "Vzz_1e21_V_per_m2": -5.19, "asymmetry": 0, "Vzz_axis": "along c"}}}, "ground_state": {"method": "r²SCAN", "program": "dft", "energy_above_hull_meV_per_atom": 30, "magnetic_order": "none"}, "notes_on_the_results": {"notes": ["The parameters are for atoms at rest. Velocities are for the γ ray of 77.3 keV. The splitting has the sign of eQVzz, for the ground level's tabulated quadrupole moment Q of +547 mb (Stone, IAEA, INDC(NDS)-0833, 2021). A site's number counts its element's sites in the structure's order.", "At Au1 the isomer shift comes out as +6.10 mm/s.", "At Au1, a coarser mesh of k-points changes the quadrupole splitting by 0.04 mm/s.", "So its gradient, in 10²¹ V/m², isn't given as a value: Vzz = +1.02 along c and η = 0.", "At Au2 the isomer shift comes out as +6.16 mm/s.", "At Au2, a coarser mesh of k-points changes the quadrupole splitting by 0.08 mm/s.", "By Löwdin's projections in the DFT code, Au1's d orbitals hold 9.60 electrons, and dxy + dx²−y² − (dxz + dyz)/2 − dz² is 0.00, with z along the axis of Vzz; Au2's d orbitals hold 9.60 electrons, and dxy + dx²−y² − (dxz + dyz)/2 − dz² is +0.01, with z along the axis of Vzz. These counts move charge from anions to cations, so they compare only between sites with like neighbours, and to about 0.03 electron. A positive imbalance makes Vzz more positive, but uneven p orbitals, which aren't counted, often outweigh it.", "The isomer shift is against a source in Pt, from the density at the nucleus by a straight line that is fitted to the measured shifts of 12 sites. It misses those by nearly a fifth of their range, so the shift isn't given as a value."]}, "run_times": {"this_property": ["r²SCAN single point with electric field gradients (8 atoms, 2,312 k-points): 2.1 min on 4 vCPUs (Intel Xeon).", "r²SCAN single point with electric field gradients on a coarser k-mesh as a check (8 atoms, 972 k-points): 55 s on 4 vCPUs (Intel Xeon).", "r²SCAN single point (8 atoms, 484 k-points): 21 s on 4 vCPUs (AMD EPYC).", "Together these used 13 vCPU-minutes."]}}